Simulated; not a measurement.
{"formula": "Sc3AlO", "space_group": "P6_3/mmc", "property": "magnetic ground state among collinear orders", "method": {"name": "r²SCAN", "program": "dft", "known_error": "On metals with no moment on V to Ni or in an f shell in our tests, it told rightly whether a magnet has a net moment or is an antiferromagnet in 4 of 7, gave moments to 7 of 18 that have no magnetic order, and made weak magnets' moments several times too large. Its competing phases and elements may have used any of our builds. Put on one zero, their energies agreed within 0.13 meV per atom in nine of ten, but about one magnetic run in fifty ended in another state."}, "notes": ["The moments are spins alone, and a site's is that within a sphere whose radius is about 0.4 of its atom's shortest bond.", "r²SCAN can give a metal moments that are too large, or that the real one lacks, and can choose the wrong order."], "caution": "Some of these results are doubtful; see the notes after them.", "values": {"magnetic_order": "ferromagnetic", "kind_of_order_is_decided_in_this_method": false, "net_moment_μB_per_formula_unit": 1.19, "magnetisation_T": 0.16, "site_moments_μB": {"Sc": 0.17, "Al": -0.04}, "spin_polarisation_at_fermi_level_percent": -19, "list_of_orders": [{"order": "parallel spins", "energy_meV_per_magnetic_atom": 0}, {"order": "no moments", "energy_meV_per_magnetic_atom": 31}]}, "structure": {"cell": {"a": 6.181, "c": 5.161}, "sites": [["Sc", "6h", 0.8328, 0.6656, 0.25], ["Al", "2c", "1/3", "2/3", 0.25], ["O", "2a", 0, 0, 0]], "relaxed_in": "r²SCAN", "starting_structure": "a calculated one from the Alexandria database"}, "ground_state": {"method": "r²SCAN", "program": "dft", "energy_above_hull_meV_per_atom": 24}, "notes_on_the_results": {"notes": ["By their coarse meshes of k-points, the list's energies can be several meV off.", "The polarisation is averaged over about 0.1 eV, and is negative since it favours the minority spin.", "The crystal lies 24 meV per atom above another structure of this formula, one from OQMD in space group Pm-3m.", "The magnetic order is undecided, since a rougher run with opposed spins, which are slight within the atomic spheres, ended near or below parallel spins and wasn't followed up. The values are for the lowest of the other states. The pairs that O bridges at over 140° are Sc–O–Sc at 4.41 Å (180°).", "No state is clearly lower than this one, of those found from 13 collinear starts. The list's distances and energies, per Sc, are from rougher runs with fewer k-points, on the structure relaxed from parallel spins. With the two compared states relaxed and with the full k-points, the best other state lies 31 meV per Sc higher. One rougher run, whose opposed spins are slight within the atomic spheres, ended 1.9 meV per Sc above parallel spins, and isn't counted among the other states. So parallel spins may lead by less or not at all."]}}